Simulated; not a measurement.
{"property": "adsorption energy", "adsorbate": "EtOH", "adsorbate_name": "ethanol", "adsorbate_formula": "C2H6O", "surface": "bare NiO(100)", "series": ["Adsorption of water and the alcohols, ROH, on bare NiO(100), changing the group R", "Adsorption of EtOH on bare oxides, changing the oxide"], "definition": "The energy of the slab with one adsorbate, less those of the relaxed clean slab and the free adsorbate, so that a negative one means binding. It has no zero-point, thermal or spin–orbit term.", "method": "Plane-wave PAW DFT, with a dipole correction and Gaussian smearing of 0.01 eV, extrapolated to none. r²SCAN+rVV10 relaxed the slabs at a cutoff of 570 eV with the Γ point. rev-vdW-DF2, RPBE-D3 and HSE06-D3 are self-consistent single points on those structures, at 510 eV. D3 is the dftd3 library's, with zero damping for RPBE and Becke–Johnson damping for HSE06. The free adsorbate is in a box, at Γ, relaxed from a conformer that the learned potential OrbMol chose. The DFT code's cutoffs are the middle of a smooth edge, and its single points have its search for lower electronic states. Its runs with the adsorbate are spin-polarised, with a free moment.", "slab": "The slab was cut from the bulk crystal, with 3 planes, of which the lowest is held. Its (111) planes of Ni have opposed moments, and the lattice is cubic, at that state's relaxed volume. Its back is bare and relaxed. Its cell has 48 Ni and 48 O, and one adsorbate on one side, which is 0.73 per nm².", "search": "The learned potential PET-MAD with D3, the learned potential PET-OMat with D3 and another learned potential proposed poses from 320 starts and 96 further moves. DFT took a few steps in 10 trials, and went on to relax 4. The search was for the whole molecule, and didn't look for its reactions, whose products may lie much lower. Starts were put in contact, so a barrier may lie between the gas and a structure here.", "known_errors": "Against 25 measured energies of small molecules on bare MgO, TiO₂ and ZnO, r²SCAN+rVV10 passed our check. It missed them by 0.12 eV on average (20% of their mean), always binding too strongly, and changes between like cases by 0.08 eV (23%). The other methods' errors in the energies were 9% in rev-vdW-DF2, 17% in RPBE-D3, 24% in HSE06-D3 and 19% in ωB97M-V. None of those faces was magnetic, so this case counts as unchecked. In 76 adsorptions of molecules on silicon and, less often, its oxide and nitride, mostly weak ones, the mean differences from our values corrected to CCSD(T) were 8% (0.05 eV) for r²SCAN+rVV10, 10% for rev-vdW-DF2, 12% for ωB97M-V, 15% for RPBE-D3 and 17% for HSE06-D3. In 70 random cases, two searches that were at least as thorough as this one differed by over 0.05 eV in five (by up to 1.2 eV, or about 50%), and in a sixth only one of them found a minimum with the molecule whole. So a lower structure is missed in a few per cent or more. In 25 cases, 1.3 to 2 times the area moved the energy by 0.02 eV on average (1%), and 0.19 at most. In 27 cases on nine crystalline faces, a slab half as thick again moved it by 0.01 eV on average (1%) and 0.08 at most, but on rutile TiO₂(110) the thickness moved it by up to 0.3 eV (12%).", "notes": ["No Hubbard U is applied to Ni."], "adsorption_energy_eV": {"r²SCAN+rVV10": -0.96, "rev-vdW-DF2": -0.81, "RPBE-D3": -0.77, "HSE06-D3": -0.83}, "agreement": "The 4 functionals agree on the sign. They span 0.19 eV, or 20% of r²SCAN+rVV10's value.", "log10_of_the_desorption_rate_per_s": {"about": "Only an estimate, which takes the binding energy for the barrier. Its prefactor of 1e16 per second is assumed, and could be off by two or three powers of ten. Each 0.1 eV of error in the energy is about another, and r²SCAN+rVV10 mostly binds too strongly, so the true rate is probably higher, and may lie outside the range. A reaction may come first.", "150 °C": {"r²SCAN+rVV10": 5, "range_over_the_functionals": [5, 7]}, "300 °C": {"r²SCAN+rVV10": 8, "range_over_the_functionals": [8, 9]}}, "in_r²SCAN+rVV10": {"geometry": {"about": "A bond here is a distance within 0.4 Å of the sum of two covalent radii, or 0.3 Å with H.", "binding": "Its O is bonded to 1 Ni of the surface. It donates 1 hydrogen bond.", "bonds_to_the_surface": {"adsorbate O (which had bonds to 1 C and 1 H) to surface Ni (which had bonds to 5 O)": {"ang": [2.1], "bond_index_ICOBI": [0.19]}}, "hydrogen_bonds_ang": [{"adsorbate O–H···O": 2.03}], "height_of_its_lowest_O_over_the_outermost_Ni_and_O_ang": 2.14, "its_most_changed_bonds_free_and_adsorbed_ang": {"C–O": [[1.426, 1.443]], "O–H": [[0.96, 0.975]]}, "angles_free_and_adsorbed_deg": {"at its bonded O": [[108.3], [109.5]]}, "largest_move_in_the_slab_but_for_H_ang": {"Ni": 0.08}, "shortest_distance_to_its_periodic_images_ang": 8.49}, "parts_of_the_energy_eV": {"straining_the_slab": 0.07, "straining_the_adsorbate": 0.02, "joining_the_two_in_those_shapes": -1.05}, "rVV10's_term_within_the_whole_eV": -0.27, "bader_charges_e": {"net_on_the_adsorbate's_atoms": 0.03, "at_its_closest_bonds_before_and_after": {"adsorbate O (which had bonds to 1 C and 1 H)": [-1.11, -1.14], "surface Ni (which had bonds to 5 O)": [1.25, 1.28]}}, "dipole_of_the_free_adsorbate_debye": 1.54, "shift_of_the_vacuum_level_on_adsorption_eV": -0.34, "moments_muB": {"free_adsorbate": 0.0, "clean_slab": 0.0, "slab_with_the_adsorbate": 0.0, "of_which_on_the_adsorbate_by_hirshfeld": 0.03, "sum_of_the_slab's_atoms'_sizes_clean_and_covered": [77.9, 78.0]}, "other_relaxed_structures": [{"binding": "Its O is bonded to 1 Ni of the surface. It donates 1 hydrogen bond.", "closest_bonds": ["adsorbate O (which had bonds to 1 C and 1 H) to surface Ni (which had bonds to 5 O), 2.09 Å"], "energy_from_the_same_zero_eV": -0.92}], "structure": {"about": "In Å, from the slab's nearest atom, with z along the outward normal.", "cell_ang": [[11.737, 0.0, 0.0], [0.0, 11.737, 0.0], [0.0, 0.0, 25.0]], "adsorbate": ["C 1.81 -3.26 3.18", "C 0.72 -2.25 2.92", "O 1.27 -1.21 2.09", "H 2.65 -2.80 3.70", "H 2.18 -3.68 2.24", "H 1.42 -4.08 3.80", "H -0.13 -2.71 2.41", "H 0.38 -1.79 3.85", "H 0.58 -0.57 1.87"], "nearest_atoms_of_the_slab": ["O 0.00 0.00 0.00", "Ni 1.51 -1.51 0.02", "O 0.01 -2.98 -0.06", "Ni 1.49 -4.43 -0.06", "O 2.98 -2.98 -0.06", "Ni 1.50 1.45 -0.07", "Ni -1.46 -1.50 -0.07", "O 2.98 -0.01 -0.06", "O 2.96 -5.90 -0.04", "Ni -1.45 -4.43 -0.07", "Ni 4.43 -4.43 -0.06", "Ni -1.45 1.45 -0.06", "O -2.91 -2.96 -0.04", "Ni 4.42 -1.49 -0.06", "O 0.03 -5.90 -0.04"]}}, "orbital_levels_from_the_vacuum_eV": {"about": "A thin slab's edges differ from a thick crystal's, and may be those of either face. An empty level within 1.2 eV of the vacuum is left out.", "r²SCAN+rVV10": {"clean_slab_over_the_whole_zone": {"highest_filled": -4.78, "lowest_empty": -2.9}, "free_adsorbate": {"highest_filled": -6.51}, "with_the_adsorbate_on_the_mesh": {"highest_filled": -4.43, "lowest_empty": -2.57, "shares_of_those_on_the_adsorbate": [0.0, 0.02]}}, "HSE06": {"clean_slab_over_the_whole_zone": {"highest_filled": -5.59, "lowest_empty": -2.0}, "free_adsorbate": {"highest_filled": -7.46}, "with_the_adsorbate_on_the_mesh": {"highest_filled": -5.28, "lowest_empty": -1.71, "shares_of_those_on_the_adsorbate": [0.0, 0.07]}}}, "runs_below": "They are those on the slab with its adsorbate, and any that ran out of memory. The references' had like inputs, and are left out with their warnings. The first steps were stopped after six on purpose, which the DFT code can call a failure.", "run_times": ["relaxations with a learned potential, and not DFT (105 atoms): 34 s on one shared H100.", "search for poses with the learned potential PET-MAD-S 1.6.0 and D3 (105 atoms): 1,243 s on 16 vCPUs (Intel Xeon).", "search for poses with the learned potential PET-OMat-S 1.0.0 and D3 (105 atoms): 710 s on 16 vCPUs (Intel Xeon).", "r²SCAN+rVV10 first steps from several poses in the DFT code, 3 runs (105 atoms): 320 to 844 s each on 8 vCPUs (AMD EPYC).", "r²SCAN+rVV10 relaxation, 4 runs (105 atoms): 129 to 580 s each on 8 vCPUs (AMD EPYC, Intel Xeon).", "r²SCAN+rVV10 single point, 2 runs (105 atoms): 351 to 629 s each on 8 vCPUs (AMD EPYC).", "rev-vdW-DF2 and RPBE single points (105 atoms): 264 s on 8 vCPUs (AMD EPYC).", "run in the DFT code that needed more memory: 1,050 s on 8 vCPUs (AMD EPYC).", "HSE06 single point (105 atoms): 1,797 s on 16 vCPUs (Intel Xeon)."]}